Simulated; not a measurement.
{"formula": "VPd6Sb", "space_group": "P4/mmm", "property": "electric field gradients and quadrupole couplings", "method": {"name": "r²SCAN", "program": "our DFT code", "known_error": "In our tests on 74 crystals, none a known magnet or with a U, 83 quadrupole couplings lay typically 10% from the measured ones, but small ones can be far off, and in four salts with nearly degenerate d orbitals Fe's Mössbauer splittings were mostly 1.6 to 3 times too large."}, "notes": ["The gradients are for atoms at rest. Vzz is the tensor's principal value of largest size. A coupling is the size of eQVzz/h, for the isotope's tabulated quadrupole moment Q (Stone, IAEA, INDC(NDS)-0833, 2021). A site's number counts its element's sites in the structure's order.", "Spin–orbit coupling is left out, which can move the gradients at and beside Sb. In our tests it moved some heavy elements' by next to nothing, and Bi's in Bi₂Se₃ by over half.", "The gradients are those of the magnetic state, whose order, uneven filling of the orbitals or slight distortion can give a site a gradient or an asymmetry that the structure's symmetry forbids. Where it makes a site's atoms differ, the largest is given. An NQR line leaves out the hyperfine field of that order, which would split it.", "The remaining notes are on the crystal's structure and ground state.", "r²SCAN can give a metal moments that are too large, or that the real one lacks, and can choose the wrong order."], "caution": "Some of these results are doubtful; see the notes after them.", "structure": {"cell": {"a": 3.954, "c": 7.893}, "sites": [["V", "1a", 0, 0, 0], ["Pd", "1c", 0.5, 0.5, 0], ["Pd", "1d", 0.5, 0.5, 0.5], ["Pd", "4i", 0, 0.5, 0.24], ["Sb", "1b", 0, 0, 0.5]], "relaxed_in": "r²SCAN", "starting_structure": "a calculated one from the Alexandria database"}, "values": {"sites": {"V": {"Vzz_1e21_V_per_m2": -1.91, "asymmetry": 0.0, "isotope": "51V", "quadrupole_coupling_size_MHz": 2.41, "highest_NQR_line_MHz": 0.516}, "Pd1": {"Vzz_1e21_V_per_m2": -6.11, "asymmetry": 0.0, "isotope": "105Pd", "quadrupole_coupling_size_MHz": 97.5, "highest_NQR_line_MHz": 29.3}, "Pd2": {"Vzz_1e21_V_per_m2": -8.97, "asymmetry": 0.0, "isotope": "105Pd", "quadrupole_coupling_size_MHz": 143, "highest_NQR_line_MHz": 43.0}, "Pd3": {"Vzz_1e21_V_per_m2": -7.64, "asymmetry": 0.1, "isotope": "105Pd", "quadrupole_coupling_size_MHz": 122, "highest_NQR_line_MHz": 36.5}, "Sb": {"Vzz_1e21_V_per_m2": 1.27, "asymmetry": 0.0, "Vzz_axis": "along c", "isotope": "121Sb", "quadrupole_coupling_size_MHz": 16.7, "highest_NQR_line_MHz": 5.02}}}, "ground_state": {"method": "r²SCAN", "program": "our DFT code", "energy_above_hull_meV_per_atom": 27, "magnetic_order": "antiferromagnetic"}, "notes_on_the_results": {"notes": ["At Sb, a coarser mesh of k-points changes the gradient by 7%.", "By Löwdin's projections, Sb's p orbital along the axis of Vzz holds 1.07 electrons, and the two across it 1.06 each on average. These counts move charge from anions to cations, so they compare only between sites with like neighbours, and to about 0.03 electron. In our tests an imbalance of under 0.2 electron followed the gradient poorly.", "The gradient at Pd1, Pd2 and Pd3 is what is left of large parts that cancel. In our repeats of gradients over 0.3 × 10²¹ V/m² that passed our other checks, our DFT code's and VASP's sizes differed by over a quarter at 3 of 36 sites of Pd and 12 of 55 of Pt.", "At V, Pd1, Pd2 and Pd3, a coarser mesh of k-points may change the gradient by up to a quarter, or by 0.04 × 10²¹ V/m² where it is small."]}, "run_times": {"this_property": ["Our DFT code, r²SCAN single point with electric field gradients, 2 runs (16 atoms, spin-polarised): 55 s (392 k-points) and 2.0 min (768 k-points) on 16 vCPUs (AMD EPYC).", "Our DFT code, r²SCAN single point (16 atoms, 392 k-points, spin-polarised): 86 s on 16 vCPUs (AMD EPYC).", "Together these used 69 vCPU-minutes."]}}